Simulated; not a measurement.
{"formula": "Ba4EuPd3O12", "space_group": "C2/m", "property": "plasma frequency and Fermi velocity", "method": {"name": "r²SCAN", "program": "The DFT code and BoltzTraP2 26.3.1", "known_error": "In our tests on 28 metals, its plasma frequencies missed the measured ones by 13% in the median and were mostly too high, most of all in the magnets Fe and FeSn, at 1.7 and 2.6 times the measured."}, "notes": ["BoltzTraP2 interpolated the bands from 1398 irreducible k-points. The sums over the Fermi surface are at 300 K, without spin–orbit coupling. The plasma frequency is Drude's, unscreened. All electrons are taken to have one mean free path λ, which isn't calculated. Correlations that make electrons heavier are left out.", "r²SCAN puts europium's filled 4f states too high, so the real crystal may be a semiconductor, with no Fermi surface.", "These are the figures of the magnetic order that is given, and can change much with that order.", "The remaining notes are on the crystal's structure and ground state.", "r²SCAN can make the volume of a compound of divalent Eu 5% too small. It also binds trivalent Eu too weakly, by about 0.6 eV for each Eu atom beyond its usual error, in our test against measurement.", "r²SCAN can choose the wrong magnetic order in a metal."], "caution": "Some of these results are doubtful; see the notes after them.", "values": {"plasma_frequency_eV": 0.27, "rms_fermi_velocity_1e5_m_per_s": 0.71, "resistivity_times_mean_free_path_1e-16_ohm_m2": 520, "lowest_plasma_frequency_eV": 0.18, "highest_plasma_frequency_eV": 0.38, "resistivity_times_mean_free_path_along_best_axis_1e-16_ohm_m2": 301, "resistivity_times_mean_free_path_along_worst_axis_1e-16_ohm_m2": null, "spin_polarisation_of_current_percent": 99}, "structure": {"cell": {"a": 10.235, "b": 5.849, "c": 10.776, "beta": 112.54}, "sites": [["Ba", "4i", 0.1314, 0, 0.3827], ["Ba", "4i", 0.2732, 0, 0.854], ["Eu", "2a", 0, 0, 0], ["Pd", "2d", 0, 0.5, 0.5], ["Pd", "4i", 0.4294, 0, 0.2342], ["O", "4i", 0.237, 0, 0.0964], ["O", "4i", 0.3782, 0, 0.6083], ["O", "8j", 0.0052, 0.2577, 0.8541], ["O", "8j", 0.1137, 0.275, 0.6421]], "relaxed_in": "r²SCAN", "starting_structure": "a guess, made by putting other elements into another crystal's structure, and relaxing or resizing it with learned potentials"}, "ground_state": {"method": "r²SCAN", "program": "dft", "energy_above_hull_meV_per_atom": 0, "magnetic_order": "ferromagnetic", "kind_of_order_is_decided_in_this_method": false}, "notes_on_the_results": {"notes": ["The plasma frequency is 0.38 eV at 4° from a, 0.22 along b and 0.18 at 4° from the normal to the ab plane, with a root mean square of 0.27.", "The resistivity times λ is 301 × 10⁻¹⁶ Ω m² at 4° from a, 670 along b and 1100 at 4° from the normal to the ab plane, with a harmonic mean of 520. A product of over 999 isn't given as a value, since it is only rough, and the k-mesh's noise can make it far too low.", "The mean plasma frequency is 0.27 eV for the majority spin and 0.02 eV for the minority spin, which add in squares. In these sums the two spins have 0.08 and 0.00 states per eV and atom. With one relaxation time, the current's spin polarisation is 99%, in favour of the majority spin.", "A plasma frequency under 0.2 eV may be mostly the k-mesh's noise.", "In this method it has few carriers, whose number rests on a slight overlap of the bands, so these figures are only rough.", "The remaining notes are on the crystal's structure and ground state.", "Its Eu has a moment of about 6 μB, which marks it as trivalent, or nearly so. The real trivalent ion has no moment in its ground state, since its orbital moment, which is left out here, cancels its spin. r²SCAN also puts its one empty majority-spin 4f level at or just above the Fermi level, which closes any real gap or makes it far too narrow.", "The magnetic order is undecided, since the lowest states are too close to rank with confidence.", "r²SCAN puts europium's filled 4f states too high, which often closes a gap, and then makes its magnetic order unreliable. In that functional the crystal's electrons nearly fill whole bands, so the real one may well be a semiconductor."]}, "run_times": {"this_property": ["r²SCAN single point with band energies, 10 runs (20 atoms, 576 k-points, spin-polarised): from 99 s (bands at 320 k-points) to 4.7 min (bands at 466 k-points) on 16 vCPUs (Intel Xeon), summing to 28 min.", "BoltzTraP2, band interpolation and Boltzmann transport, 4 runs (20 atoms, 11 bands): from 4 s (518 irreducible k-points) to 10 s (1,398 irreducible k-points) on 4 vCPUs, summing to 24 s.", "Together these used 7.4 vCPU-hours."]}}